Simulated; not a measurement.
{"formula": "MgCdTe2", "space_group": "I-42d", "property": "Bader charges", "method": {"name": "r²SCAN+rVV10, with Bader's analysis of the density", "program": "our DFT code", "known_error": "In our tests on over 100 crystals, our DFT code's and VASP's mean charges of an element differed by 0.01 e in the median, and by about 0.3 e at most, in perchlorates, where our DFT code's match a calculation with all the electrons."}, "notes": ["A Bader charge is not an oxidation state: in a salt it's usually smaller, and in an alloy it also counts how the atoms share the space.", "Our own script averages the atoms' charges, and gives any maximum of the density on a bond between two like atoms of a non-metal or metalloid to those atoms.", "The values leave out spin–orbit coupling.", "The remaining notes are on the crystal's structure and ground state.", "The gap in r²SCAN+rVV10 is typically 20 to 30% too narrow, by our tests.", "With spin–orbit coupling a gap in r²SCAN+rVV10 is usually too narrow, so it needn't be nearer the real one than the gap without."], "structure": {"cell": {"a": 6.471, "c": 12.977}, "sites": [["Mg", "4a", 0, 0, 0], ["Cd", "4b", 0, 0, 0.5], ["Te", "8d", 0.2441, 0.25, 0.125]], "relaxed_in": "r²SCAN+rVV10", "starting_structure": "a calculated one from the Materials Project"}, "values": {"mean_charges_e": {"Mg": 1.6, "Cd": 0.62, "Te": -1.11}, "mean_basin_volumes_Å3": {"Mg": 7.6, "Cd": 24.5, "Te": 51.9}}, "ground_state": {"method": "r²SCAN+rVV10", "program": "our DFT code", "energy_above_hull_meV_per_atom": 3, "magnetic_order": "none"}, "run_times": {"this_property": ["Our DFT code, r²SCAN+rVV10 single point with Bader charges (8 atoms, 147 k-points): 27 s on 4 vCPUs (AMD EPYC)."]}}